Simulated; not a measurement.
{"formula": "EuVO4", "space_group": "I4_1/amd", "property": "orbital make-up of the electronic states", "method": {"name": "r²SCAN, with Löwdin's projections of the states", "program": "our DFT code", "known_error": "In our tests on 61 crystals, our DFT code and VASP agreed within 0.05 eV on a centre and 1 point on a share nine times in ten, but another choice of orbitals often changes a share by 10 to 60% of itself, and typically moves a centre by 0.1 eV, or by 0.3 for an early metal's d and 0.7 for a metal's p."}, "notes": ["Our DFT code projects the states on free atoms' orbitals, made orthogonal by Löwdin's method, and our own script averages over energy, so counts and shares are approximate.", "A shell's centre is the mean energy of the middle 80% of its filled states, over all its element's atoms, and its marks are the means around their 10% and 90% points. Its count includes its share of the bonds, so a formally empty shell has one too.", "What a shell has below the lowest energy that is counted, as in the 2s bands of N, O and F, is left out, so its count can be short.", "Energies are from the valence-band top, and states are counted down to −12 eV. A shell may have gaps between its marks, so its centre is a mean and needn't be a level. Weight in a distant band can pull a mark far out, and the centre too.", "The shares of the highest filled and the lowest empty state are means over any states that are degenerate with them. Those within 0.3 eV can differ, since a flatter band nearby can outweigh that state.", "The rest of the states lies in shells that aren't named, such as most elements' outer s, or in no orbital, as between the atoms. Most metals' empty p shells aren't projected on, so their neighbours' counts and shares take in part of that weight.", "The d shell of Eu is wide enough to take in part of the neighbours' states, so its weight in the filled states can be too high.", "These states are calculated without spin–orbit coupling, which would split Eu 4f.", "The remaining notes are on the crystal's structure and ground state.", "r²SCAN puts Eu's filled 4f levels too high, which narrows the gap of a compound of divalent Eu or closes it, and its volume can be 5% too small. It also binds trivalent Eu too weakly, by about 0.6 eV for each Eu atom beyond its usual error, in our test against measurement.", "Beside the open 4f shell of trivalent Ce, Eu or Yb, the gap in r²SCAN usually opens at the 4f levels, and was 4 to 8 times too narrow in our tests on five oxides.", "r²SCAN can choose the wrong magnetic order, or give one to a crystal that really has none."], "caution": "The crystal's structure or ground state is in some doubt; see the notes after the results.", "values": {"filled_shells": {"Eu 5d": {"electrons_per_atom": 1.1, "centre_eV": -2.83, "lower_mark_eV": -3.9, "upper_mark_eV": -1.3}, "Eu 4f": {"electrons_per_atom": 6.1, "centre_eV": -0.95, "lower_mark_eV": -1.8, "upper_mark_eV": -0.2}, "V 3d": {"electrons_per_atom": 2.9, "centre_eV": -3.24, "lower_mark_eV": -4.0, "upper_mark_eV": -2.1}, "O 2p": {"electrons_per_atom": 4.8, "centre_eV": -2.18, "lower_mark_eV": -3.8, "upper_mark_eV": -0.7}}, "shares_within_0.3_eV_of_the_valence_band_top_percent": {"Eu 4f": 58, "O 2p": 39, "Eu 5d": 1, "V 3d": 1, "the rest": 2}, "shares_within_0.3_eV_of_the_conduction_band_bottom_percent": {"Eu 4f": 89, "O 2p": 8, "V 3d": 1, "the rest": 1}, "shares_of_the_highest_filled_state_percent": {"O 2p": 50, "Eu 4f": 47, "V 3d": 1, "the rest": 2}, "shares_of_the_lowest_empty_state_percent": {"Eu 4f": 94, "O 2p": 4, "V 3d": 1, "the rest": 1}, "other_spins_edge_below_the_valence_band_top_eV": 0.35, "other_spins_edge_above_the_conduction_band_bottom_eV": 2.66, "top_and_bottom_have_opposite_spins": false}, "structure": {"origin_choice": 2, "cell": {"a": 7.247, "c": 6.36}, "sites": [["Eu", "4a", 0, 0.75, 0.125], ["V", "4b", 0, 0.25, 0.375], ["O", "16h", 0, 0.0685, 0.2036]], "relaxed_in": "r²SCAN", "starting_structure": "a calculated one from the Materials Project"}, "ground_state": {"method": "r²SCAN", "program": "our DFT code", "energy_above_hull_meV_per_atom": 0, "magnetic_order": "ferromagnetic", "kind_of_order_is_decided_in_this_method": false}, "notes_on_the_results": {"notes": ["The remaining notes are on the crystal's structure and ground state.", "Its Eu has a moment of about 6 μB, which marks it as trivalent, or nearly so. The real trivalent ion has no moment in its ground state, since its orbital moment, which is left out here, cancels its spin. r²SCAN also puts its one empty majority-spin 4f level at or just above the Fermi level, which closes any real gap or makes it far too narrow.", "The magnetic order is undecided, since the lowest states are too close to rank with confidence.", "The gap depends on the order: in r²SCAN and on the same k-points, another state, with opposed spins and no net moment, has a gap that is 0.17 eV wider.", "A distortion to a lower symmetry strains the crystal by up to 0.5% and shifts atoms by up to 0.02 Å, which is averaged out in the structure that is given."]}, "run_times": {"this_property": ["Our DFT code, r²SCAN single point with density of states (12 atoms, 6×6×6 k-mesh, 12×12×12 k-mesh for the density of states, spin-polarised): 38 s on 16 vCPUs (AMD EPYC)."]}}